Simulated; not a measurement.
{"formula": "PtBr2", "space_group": "R-3m", "property": "effective masses", "method": {"name": "r²SCAN+rVV10 without spin–orbit coupling or phonons, as the bare bands' conductivity masses, averaged over each edge's carriers at 300 K", "program": "The DFT code and BoltzTraP2 26.3.1"}, "notes": ["A carrier's mass is the harmonic mean over directions.", "The distance to the next band is the least at one k-point, among the states within 0.1 eV of the edge.", "A density-of-states mass gives the effective density of states at 300 K, and can lie under the conductivity mass where a band isn't parabolic.", "Spin–orbit coupling on its heavy atoms can change the masses markedly.", "The remaining notes are on the crystal's structure and ground state.", "With spin–orbit coupling a gap in r²SCAN+rVV10 is usually too narrow, so it needn't be nearer the real one than the gap without."], "caution": "Some of these results are doubtful; see the notes after them.", "values": {"electron_mass_mₑ": 1.9, "electron_masses_by_direction_mₑ": {"in the ab plane": 1.9, "along c": 1.8}, "electron_density_of_states_mass_mₑ": 1.5, "effective_density_of_conduction_states_at_300_K_per_cm3": 4.7e+19, "conduction_bottom_at": "Γ", "distance_to_the_next_conduction_band_eV": 0.01, "hole_mass_mₑ": 13, "hole_masses_by_direction_mₑ": {"in the ab plane": 21, "along c": 7.5}, "hole_density_of_states_mass_mₑ": 8.8, "effective_density_of_valence_states_at_300_K_per_cm3": 6.5e+20, "valence_top_at": "Γ", "distance_to_the_next_valence_band_eV": 0.0}, "structure": {"cell": {"a": 13.569, "c": 9.133}, "sites": [["Pt", "18h", 0.0858, 0.9142, 0.8408], ["Br", "18f", 0.2531, 0, 0], ["Br", "18h", 0.085, 0.915, 0.3131]], "relaxed_in": "r²SCAN+rVV10", "starting_structure": "a calculated one from the Materials Cloud three-dimensional crystals database, as copied in the data set Massive Atomic Diversity"}, "ground_state": {"method": "r²SCAN+rVV10", "program": "dft", "energy_above_hull_meV_per_atom": 33, "magnetic_order": "none"}, "notes_on_the_results": {"notes": ["The remaining notes are on the crystal's structure and ground state.", "The crystal's relaxation moved far from the starting structure.", "In our tests on crystals of molecules, so narrow a gap in r²SCAN+rVV10 was typically 25 to 40% narrower than HSE06's."], "on_the_method": {"known_error": "We have no test on crystals of molecules or on bands as narrow as its holes', whose masses depend strongly on the functional, and whose real carriers often hop as small polarons."}}, "run_times": {"this_property": ["r²SCAN+rVV10 single point with band energies, 5 runs (18 atoms, 3×3×3 k-mesh): from 8 s (bands at 19 k-points) to 37 s (bands at 320 k-points) on 16 vCPUs (AMD EPYC), summing to 2.0 min.", "BoltzTraP2, band interpolation and Boltzmann transport (18 atoms, 15 bands, 341 irreducible k-points): 7 s on 4 vCPUs (AMD EPYC).", "Together these used 32 vCPU-minutes."]}}